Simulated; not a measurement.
{"formula": "C7H5AgN4", "space_group": "P2_1/c", "property": "relaxed structure and formation energy", "method": {"name": "r²SCAN+rVV10", "program": "dft", "known_error": "On molecular and organic crystals with hydrogen in our tests, none with a Hubbard U, it put 14 formation energies 0.1 eV per atom below their measured enthalpies, and made volumes 5% too small, on average. Its competing phases and elements may have used any of our builds. Put on one zero, their energies agreed within 0.13 meV per atom in nine of ten, but about one magnetic run in fifty ended in another state."}, "notes": ["The hull is built from a list of measured and predicted phases of these elements, in the same method. Most of those were relaxed by a learned potential and then loosely by DFT, which in a few left the potential's cell as it was.", "In our tests the cohesive energies of 22 transition metals missed by 0.4 eV per atom on average, and a compound carries its elements' errors in proportion.", "The formation energy leaves out zero-point energy, which matters with so much hydrogen.", "An organic compound can lie far above the hull and still keep, since its bonds change only over high barriers.", "The groups are judged by their atoms' distances, and leave out bonds to metals.", "A label such as C1 counts that element's sites, in the structure's order.", "The formation energy is relative to fcc Ag, graphite, N₂ molecules and H₂ molecules.", "Our list of phases has no other structure of this formula, so none was compared.", "The gap in r²SCAN+rVV10 is typically 20 to 30% too narrow, by our tests."], "structure": {"cell": {"a": 9.99, "b": 6.245, "c": 11.684, "beta": 108.93}, "sites": [["Ag", "4e", 0.0448, 0.144, 0.3485], ["C", "4e", 0.1778, 0.5513, 0.5393], ["C", "4e", 0.2556, 0.0625, 0.1497], ["C", "4e", 0.2857, 0.5453, 0.7601], ["C", "4e", 0.3018, 0.2269, 0.6486], ["C", "4e", 0.3617, 0.0555, 0.3671], ["C", "4e", 0.3793, 0.1271, 0.756], ["C", "4e", 0.41, 0.2357, 0.8655], ["N", "4e", 0.066, 0.6363, 0.3566], ["N", "4e", 0.0833, 0.6904, 0.9236], ["N", "4e", 0.1238, 0.0304, 0.9272], ["N", "4e", 0.1525, 0.7376, 0.0383], ["H", "4e", 0.2491, 0.7082, 0.761], ["H", "4e", 0.2763, 0.1404, 0.5641], ["H", "4e", 0.3833, 0.5302, 0.9518], ["H", "4e", 0.4162, 0.5355, 0.2536], ["H", "4e", 0.4701, 0.1579, 0.9495]], "relaxed_in": "r²SCAN+rVV10", "before_relaxation": {"source": "a measured one from the Crystallography Open Database", "space_group": "P2_1/c", "cell": {"a": 10.433, "b": 6.275, "c": 11.894, "beta": 110.39}, "sites": [["Ag", "4e", 0.0478, 0.1445, 0.3494], ["C", "4e", 0.175, 0.5513, 0.5372], ["C", "4e", 0.2538, 0.0629, 0.1469], ["C", "4e", 0.284, 0.5412, 0.7568], ["C", "4e", 0.2996, 0.2296, 0.6455], ["C", "4e", 0.3588, 0.0576, 0.3611], ["C", "4e", 0.3761, 0.1325, 0.7519], ["C", "4e", 0.4045, 0.2372, 0.8591], ["N", "4e", 0.0622, 0.6403, 0.355], ["N", "4e", 0.0863, 0.6911, 0.9215], ["N", "4e", 0.1183, 0.0307, 0.9266], ["N", "4e", 0.1556, 0.737, 0.0355], ["H", "4e", 0.2528, 0.6795, 0.7589], ["H", "4e", 0.2789, 0.1564, 0.5734], ["H", "4e", 0.3789, 0.5138, 0.9337], ["H", "4e", 0.4087, 0.5052, 0.2509], ["H", "4e", 0.4548, 0.1696, 0.9304]]}}, "values": {"formation_energy_eV_per_atom": 0.128, "energy_above_hull_meV_per_atom": 290, "cohesive_energy_eV_per_atom": 5.05, "band_gap_eV": 3.36, "gap_is_direct": false, "least_direct_gap_eV": 3.39, "density_g_per_cm3": 2.44, "volume_Å3_per_atom": 10.14, "magnetic_order": "none", "covalent_groups_of_non_metals_per_formula_unit": {"C7H5N4": 1}, "dimensions_of_bonding": 1, "is_polar": false, "nearest_neighbours_Å": {"C–H": 1.08, "N–N": 1.31, "C–N": 1.34, "C–C": 1.39, "Ag–N": 2.25}, "neighbours": {"Ag": "4 N (3 at 2.25 to 2.29 and 1 at 2.77 Å) [AgN₄, with angles of 80 to 133°; 1 more N at 3.08 Å]", "C1": "2 N at 1.34 Å and 1 C at 1.46 Å", "C2": "3 C (2 at 1.40 and 1 at 1.46 Å)", "C3, C4, C5, C6 and C7": "1 H at 1.08 to 1.09 Å and 2 C at 1.39 to 1.40 Å (C–C–C 120°)", "N1 and N2": "2 N at 1.31 to 1.34 Å (109 to 110° apart) and 1 Ag at 2.25 to 2.29 Å", "N3": "1 N at 1.34 Å, 1 C at 1.34 Å (N–N–C 105°) and 1 Ag at 2.27 Å", "N4": "1 N at 1.33 Å, 1 C at 1.34 Å (N–N–C 105°) and 1 Ag at 2.77 Å", "H1, H2, H3, H4 and H5": "1 C at 1.08 to 1.09 Å"}, "shortest_distances_of_other_pairs_Å": {"Ag–Ag": 3.81}, "lowest_mixture_of_other_formulas": [{"formula": "C3H6N6", "space_group": "P2_1/c", "share_of_atoms": 0.515, "formation_energy_eV_per_atom": -0.23}, {"formula": "C", "share_of_atoms": 0.309}, {"formula": "NH3", "space_group": "P2_13", "share_of_atoms": 0.118, "formation_energy_eV_per_atom": -0.365, "structure_is_from": "the Materials Project"}, {"formula": "Ag", "share_of_atoms": 0.059}], "energy_above_that_mixture_meV_per_atom": 290}, "measured": ["Measured at 294 K: a = 10.433 Å, b = 6.275 Å, c = 11.894 Å and β = 110.39° (Zhang et al., Acta Crystallographica E, 2006; COD 2211408). The relaxed volume is 5.5% smaller. In the measured cell, the relaxed fractional coordinates put every atom but H within 0.08 Å of its measured place, and every H within 0.24 Å. A measured place of H is often rough, above all where it was found with X-rays, which hardly see H and put it too near the atom that it is bonded to."], "notes_on_the_results": {"notes": ["DFT reaches this structure both by itself and after a learned potential has taken the relaxation's first steps. No distortion of lower symmetry was looked for, except any that an order of spins or orbitals brings, so the crystal may be unstable against one.", "Its volume ends 6% smaller than in the measured structure from which it began. The calculation leaves out thermal and zero-point expansion.", "The strongest bonds, judged by their lengths, form chains, and the shortest contact between those is H–H at 2.22 Å. Between atoms other than H it is Ag–N at 2.77 Å.", "No moments survive from a start with parallel spins.", "The band gap is indirect, from a point near k = (0.33, 0.12, −0.25) to Γ. At their nearest, the two edges' k-points lie 0.25 Å⁻¹ apart. The least direct gap lies at Γ. Here k is in the reciprocal axes of the conventional cell."]}, "run_times": {"relaxation_and_ground_state": ["The learned potential PET-MAD, first guess at the structure, which DFT may not use (68 atoms): 40 s on 4 vCPUs (AMD EPYC).", "r²SCAN+rVV10 single point, 2 runs (68 atoms, 12 k-points, spin-polarised): 16 to 17 s each on 16 vCPUs (AMD EPYC).", "r²SCAN+rVV10 relaxation, 5 runs (68 atoms): from 14 s (18 k-points, 2 steps) to 29 s (12 k-points, 16 steps) on 16 vCPUs (AMD EPYC), summing to 1.8 min.", "r²SCAN+rVV10 single point with band energies, 2 runs (68 atoms, 18 k-points): 14 s (bands at 20 k-points) and 24 s (bands at 45 k-points) on 16 vCPUs (AMD EPYC).", "Together these used 51 vCPU-minutes."]}}